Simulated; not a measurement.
{"formula": "BiS2", "space_group": "C2/m", "property": "surface energy and band edges", "of": {"face": "(3 1 1)", "termination": "S, with S at 0.12 Å and Bi at 0.21 Å beneath it as cut"}, "method": {"name": "r²SCAN+rVV10 on a slab, with HSE06 for the band edges that are marked so", "program": "dft", "known_error": "In our tests on ten faces, ionisation energies were on average 0.4 eV off in HSE06 and 0.8 in r²SCAN, and up to 1.1 and 1.7 too low (MgO), and seven faces' affinities 0.3 and 0.4 eV off on average, and up to 0.9 and 1.2; the surface energy is untested."}, "notes": ["Layers, chains or molecules can stay where the learned potential left them, with forces under the limit, so the outer atoms' moves are unsure.", "The cut breaks 6.1 Bi–S (2.78 to 2.86 Å) bonds per nm², besides 6.1 Bi–S (3.25 to 3.43 Å) contacts, for the two new faces together.", "The slab is bare and stoichiometric. A learned potential (PET-OMat) chose its cut and starting positions, from which r²SCAN+rVV10 relaxed it, with its middle held. A reconstruction may have been missed.", "The remaining notes are on the crystal's structure and ground state.", "A crystal with this formula and space group has been made, but this one began from another, predicted structure, and needn't have the same arrangement of atoms.", "Without spin–orbit coupling, the gap in r²SCAN+rVV10 of a compound of Pb, Bi or Po can be far wider than the real one, as it is in PbTe and Bi₂Te₃.", "With spin–orbit coupling a gap in r²SCAN+rVV10 is usually too narrow, so it needn't be nearer the real one than the gap without."], "caution": "The crystal's structure or ground state is in some doubt; see the notes after the results.", "values": {"surface_energy_J_per_m2": 0.35, "ionisation_energy_eV": 5.59, "electron_affinity_eV": 4.25, "ionisation_energy_hse06_eV": 5.87, "electron_affinity_hse06_eV": 4.12, "gap_at_face_eV": 1.33, "tensile_surface_stress_averaged_over_directions_N_per_m": 0.0, "outer_atoms_move_out_from_slab_middle_A": {"S": 0.02}}, "structure": {"cell": {"a": 14.992, "b": 4.052, "c": 5.616, "beta": 110.62}, "sites": [["Bi", "4i", 0.1539, 0, 0.0991], ["S", "4i", 0.2122, 0, 0.7136], ["S", "4i", 0.4789, 0, 0.1613]], "relaxed_in": "r²SCAN+rVV10", "starting_structure": "a calculated one from the Alexandria database", "slab": {"atoms": 48, "thickness_A": 19.3, "surface_cell": {"a": 6.93, "b": 9.65, "gamma": 81.6}}}, "ground_state": {"method": "r²SCAN+rVV10", "program": "dft", "energy_above_hull_meV_per_atom": 48, "magnetic_order": "none"}, "notes_on_the_results": {"notes": ["The values leave out spin–orbit coupling, which takes the crystal's gap from 1.33 to 1.08 eV, and can move both band edges.", "The remaining notes are on the crystal's structure and ground state.", "Another structure of this formula, one from the Materials Project in space group C2/m too but with its atoms arranged differently, lies 36 meV per atom below the crystal."]}, "run_times": {"this_property": ["The learned potential PET-OMat, first guess at the structure, which DFT may not use (6 atoms): 8 s on 4 vCPUs (AMD EPYC).", "The learned potential PET-OMat, screening and relaxations of candidate slabs, 3 runs (at most 128 atoms): from 45 s (1 face) to 4.7 min (15 faces) on 16 vCPUs, summing to 6.5 min.", "r²SCAN+rVV10 relaxation in a fixed cell, 6 runs (cell with vacuum): from 13 s (24 atoms, 16 k-points, 4 steps) to 30 s (48 atoms, 6 k-points, 6 steps) on 16 vCPUs (AMD EPYC), summing to 2.1 min.", "r²SCAN+rVV10 single point, 6 runs: from 8 s (6 atoms, 75 k-points) to 20 s (24 atoms, 6 k-points, cell with vacuum) on 4 vCPUs (AMD EPYC), summing to 71 s.", "r²SCAN+rVV10 single point, 6 runs (cell with vacuum): from 10 s (30 atoms, 4 k-points) to 17 s (48 atoms, 9 k-points) on 16 vCPUs (AMD EPYC), summing to 77 s.", "r²SCAN+rVV10 single point with band energies, 3 runs (cell with vacuum): from 26 s (24 atoms, 15 k-points, bands at 32 k-points) to 38 s (48 atoms, 9 k-points, bands at 17 k-points) on 16 vCPUs (AMD EPYC), summing to 95 s.", "r²SCAN+rVV10 single point with band energies, 2 runs (6 atoms, bands at 1 k-point): 6 s (48 k-points) and 7 s (135 k-points) on 4 vCPUs (AMD EPYC).", "HSE06 single point with band energies (6 atoms, 135 k-points, bands at 7 k-points): 18 s on 16 vCPUs (AMD EPYC).", "HSE06 single point, 3 runs (cell with vacuum): from 25 s (18 atoms, 9 k-points) to 48 s (30 atoms, 4 k-points) on 16 vCPUs (AMD EPYC), summing to 1.8 min.", "Together these used 3.7 vCPU-hours.", "These runs were for 3 cuts of its faces together."]}}